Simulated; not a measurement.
{"formula": "BaCuCrF7", "space_group": "C2", "property": "magnetic ground state among collinear orders", "method": {"name": "r²SCAN+U (U = 1 eV on Cr)", "program": "dft", "known_error": "On oxides and halides with a U in our tests, it told rightly whether a magnet has a net moment or is an antiferromagnet in 158 of 184, missed measured ordered moments by 0.3 μB on average, and gave an order to 10 of 11 that really have none. Its competing phases and elements may have used any of our builds. Put on one zero, their energies agreed within 0.13 meV per atom in nine of ten, but about one magnetic run in fifty ended in another state."}, "notes": ["The moments are spins alone, and a site's is that within a sphere whose radius is about 0.4 of its atom's shortest bond.", "A label such as F5 counts that element's sites, in the structure's order."], "caution": "Some of these results are doubtful; see the notes after them.", "values": {"magnetic_order": "antiferromagnetic", "kind_of_order_is_decided_in_this_method": false, "net_moment_μB_per_formula_unit": 0.0, "site_moments_μB": {"Cu": [0.75, -0.75], "Cr": [2.36, -2.36], "F5": [0.08, -0.08]}, "list_of_orders": [{"order": "the ground state's order (spins opposed in all of the Cr–Cu pairs at 3.15 Å, all of the Cu–Cu pairs at 3.47 Å, all of the Cr–Cu pairs at 3.50 Å, all at 3.54 Å and all of the Cr–Cr pairs at 3.56 Å)", "energy_meV_per_magnetic_atom": -15.5}, {"order": "Cr opposed to Cu (spins opposed in all of the Cr–Cu pairs at 3.15 Å, none of the Cu–Cu pairs at 3.47 Å, all of the Cr–Cu pairs at 3.50 Å, all at 3.54 Å and none of the Cr–Cr pairs at 3.56 Å)", "energy_meV_per_magnetic_atom": -14.1}, {"order": "spins opposed in all of the Cr–Cu pairs at 3.15 Å, all of the Cu–Cu pairs at 3.47 Å, none of the Cr–Cu pairs at 3.50 Å, all at 3.54 Å and none of the Cr–Cr pairs at 3.56 Å", "energy_meV_per_magnetic_atom": -12.2}, {"order": "parallel spins", "energy_meV_per_magnetic_atom": 0}]}, "structure": {"cell": {"a": 10.636, "b": 9.872, "c": 5.636, "beta": 118.63}, "sites": [["Ba", "2a", 0, 0, 0], ["Ba", "2b", 0, 0.3681, 0.5], ["Cu", "4c", 0.1846, 0.5818, 0.123], ["Cr", "4c", 0.1897, 0.7949, 0.6329], ["F", "2a", 0, 0.5022, 0], ["F", "2b", 0, 0.8766, 0.5], ["F", "4c", 0.1215, 0.7398, 0.2686], ["F", "4c", 0.1274, 0.2273, 0.2628], ["F", "4c", 0.131, 0.1394, 0.7641], ["F", "4c", 0.1334, 0.6301, 0.7325], ["F", "4c", 0.246, 0.8845, 0.9727], ["F", "4c", 0.2461, 0.9584, 0.5226]], "relaxed_in": "r²SCAN+U (U = 1 eV on Cr)", "starting_structure": "a guess, made by putting other elements into another crystal's structure, and relaxing or resizing it with learned potentials"}, "ground_state": {"method": "r²SCAN+U", "program": "dft", "energy_above_hull_meV_per_atom": 2}, "notes_on_the_results": {"notes": ["By their coarse meshes of k-points, the list's energies can be several meV off.", "The magnetic order is undecided, since the lowest states are too close to rank with confidence. One of them has a net moment of 2.0 μB per formula unit, and the values are for another. Spins are opposed in all of the Cr–Cu pairs at 3.15 Å and in all of the Cu–Cu pairs at 3.48 Å.", "This is the lowest state found from 19 collinear starts. The list's distances and energies, per Cu or Cr atom, are from rougher runs with fewer k-points, on the structure relaxed from parallel spins. With the two compared states relaxed and with the full k-points, this state lies 16.0 meV per Cu or Cr atom below parallel spins. The list leaves out further states, from −12.0 up.", "The crystal has moments on Cu, which has no U, and in our tests on such compounds the gap in r²SCAN+U was typically a third of HSE06's."]}}